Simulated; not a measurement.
{"formula": "Ba3Sr3Ga4", "space_group": "Amm2", "property": "orbital make-up of the electronic states", "method": {"name": "r²SCAN, with Löwdin's projections of the states", "program": "our DFT code", "known_error": "In our tests on 61 crystals, our DFT code and VASP agreed within 0.05 eV on a centre and 1 point on a share nine times in ten, but another choice of orbitals often changes a share by 10 to 60% of itself, and typically moves a centre by 0.1 eV, or by 0.3 for an early metal's d and 0.7 for a metal's p."}, "notes": ["Our DFT code projects the states on free atoms' orbitals, made orthogonal by Löwdin's method, and our own script averages over energy, so counts and shares are approximate."], "caution": "Some of these results are doubtful; see the notes after them.", "values": {"filled_shells": null, "shares_at_the_fermi_level_percent": null}, "structure": {"cell": {"a": 5.08, "b": 11.961, "c": 12.195}, "sites": [["Ba", "2a", 0, 0, 0], ["Ba", "4e", 0.5, 0.2483, 0.0854], ["Sr", "2a", 0, 0, 0.6602], ["Sr", "4d", 0, 0.1676, 0.3349], ["Ga", "2b", 0.5, 0, 0.2362], ["Ga", "2b", 0.5, 0, 0.4403], ["Ga", "4e", 0.5, 0.1039, 0.8294]], "relaxed_in": "r²SCAN", "starting_structure": "a calculated one from the Alexandria database"}, "ground_state": {"method": "r²SCAN", "program": "our DFT code", "energy_above_hull_meV_per_atom": 63, "magnetic_order": "ferrimagnetic"}, "notes_on_the_results": {"notes": ["A run for this analysis departs from the ground state's: a moment differs by 0.18 μB. So one of the two isn't converged, or they are in different states. For that reason its figures, which follow, don't count as the crystal's values. Filled states per atom, of the shells that this analysis covers, with their centre, and in brackets their mean energies around the 10% and the 90% mark: Ba 5p, 6.0 electrons at −14.16 eV (−14.47 to −13.91); Ga 4s, 1.5 electrons at −5.57 eV (−6.95 to −3.14); Ga 4p, 3.0 electrons at −1.10 eV (−4.12 to −0.18). Energies are from the Fermi level, and states are counted down to −17 eV. A shell may have gaps between its marks, and a little weight in a distant band can pull either one far out.", "A run for this analysis departs from the ground state's: a moment differs by 0.18 μB. So one of the two isn't converged, or they are in different states. For that reason its figures, which follow, don't count as the crystal's values. States at the Fermi level, per eV and per atom of each element: Ba 5d 0.528, Sr 4d 0.364, Ga 4s 0.015 and Ga 4p 0.673. So the states there are 27% Ba 5d, 19% Sr 4d, 1% Ga 4s, 46% Ga 4p and 7% in other orbitals. The d shells of Ba and Sr are wide enough to take in part of their neighbours' states, so their shares can be too high. All the states, of both spins, per eV and atom: 0.586 at the Fermi level. Below it they average 1.153 over 0.3 eV and 0.822 over 1.5 eV, and above it 0.628 and 0.800. Within 1.5 eV of the Fermi level, and averaged over about 0.1 eV, that density is highest (1.40) at −0.25 eV, and stays above half of that from −0.68 to −0.03 eV. It is lowest (0.24) at −1.45 eV.", "The remaining notes are on the crystal's structure and ground state.", "DFT often gives a metal weak moments that the real one lacks, so this one's may not be real."]}, "run_times": {"this_property": ["Our DFT code, r²SCAN single point with density of states, 8 runs (10 atoms, 832-point k-mesh for the density of states, spin-polarised): from 2.8 min (112 k-points) to 7.1 min (539 k-points) on 16 vCPUs (AMD EPYC), summing to 38 min.", "Of these, the runs added for the analysis of the shells (methods run: r²SCAN) used 5.0 vCPU-hours.", "Of these, the runs added for the analysis of the Fermi level (methods run: r²SCAN) used 5.2 vCPU-hours.", "A calculation may also rest on runs that weren't added for it."]}}